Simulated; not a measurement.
{"material": "amorphous SiO₂/largely crystalline HfO₂ with an oxide layer of 50% Ga and 50% Yb", "family": "dipole layers between amorphous silica and largely crystalline hafnia", "design": {"dopant": "Ga", "codopant": "Yb", "share": 50}, "added_cations_1e14_per_cm2": {"Ga": 3.63, "Yb": 3.63}, "method": "Learned potentials made this structure. NEP89 quenched the two films, and PET-MAD relaxed them, and then, with every mass set to 25 u, melted the middle of the stack at 5000 K, held it at 3200 K for 4.5 ps, cooled it to 1400 K in 9 ps and then to 100 K, and relaxed it. r²SCAN in VASP at 420 eV (PAW, Γ point, dipole correction) then relaxed it for up to 12 steps, towards 0.12 eV/Å. Atoms tagged 0 stayed where the potentials put them, and those tagged 2 moved as one body. A threshold shift is the vacuum step of a blank, which is the same stack with a layer of HfO₂, less this stack's. The learned potential is poor for open 4f shells, so it melted Lu in place of Yb, and only the DFT relaxation tells the two apart. There Yb is trivalent, with its 4f electrons held in the core, so their levels are left out of the gap. Our DFT code has no PAW file of Eu, Gd or Yb with 4f in the core, so VASP calculated these cells. The undoped ones are our DFT code's.", "check_against_measurements": "This method missed its check: for six elements, differences between mean shifts were 0.32 V off, where 0.25 was allowed and predicting no change gives 0.44. That supports a large change's direction, and not its size. The other quantities are unchecked. No measured shift was compared for Ga. No measured shift was compared for Yb.", "limits": "There is no silicon channel, gate metal or fixed charge, and the layer was put at the interface by hand. The potentials have no explicit long-range electrostatics. PET-MAD's energies favour large dipoles more than r²SCAN's do, so it probably exaggerates differences between layers. The slab's free faces can set its gap. The melt's height is fixed by an assumed volume for each oxide, which the added thickness mostly repeats.", "note": "This is one small glass. Its step scatters from glass to glass by 0.6 to 1.2 V, depending on the layer, so only the mean of many is a prediction. A state's shares are of its weight inside VASP's PAW spheres, and another division would give other shares.", "zero_of_the_shifts": "The blank only adds HfO₂ to HfO₂, which should shift nothing, yet its vacuum step lies 0.26 ± 0.05 V from that of the stack with no layer, for an unknown cause. So the zero of these shifts is unsure by about that much, and those from the blank were mostly more negative than the measured ones.", "threshold_shift_of_all_cells_V": {"mean": 0.029, "standard_error": 0.077, "cells": 128, "mean_from_the_stack_with_no_layer": 0.294}, "r2SCAN": {"vacuum_step_hafnia_less_silica_eV": -1.267, "slab_gap_eV": 4.393, "highest_filled_state_shares": {"Si": 0.0, "O": 0.92, "Hf": 0.03, "Yb": 0.03, "Ga": 0.02}, "lowest_empty_state_shares": {"Si": 0.0, "O": 0.15, "Hf": 0.84, "Yb": 0.0, "Ga": 0.01}, "threshold_shift_V": -0.276, "largest_force_left_eV_per_angstrom": 0.318, "dopants": {"Ga": {"effective_coordination_number": 4.14, "oxygen_bond_angstrom": 1.893, "share_of_its_oxygens_on_Si": 0.2, "share_of_its_oxygens_on_Hf": 0.6}, "Yb": {"effective_coordination_number": 5.87, "oxygen_bond_angstrom": 2.257, "share_of_its_oxygens_on_Si": 0.3, "share_of_its_oxygens_on_Hf": 0.65}}, "Si_O_Si_bridges": 44, "oxygens_on_one_Si": 8, "O_O_bonds": 0}, "structure_from_the_learned_potentials": {"cell_angstrom": [10.5, 10.5, 29.0], "elements": "Si O Si Si Si O O O O Si O O Si O O O O O Si O O Si O O Si Si O Si O Si O O O O Si O O Si O Si O O O Si Si O Si Si Si O Si O O O Si O O O O O O O O Si O O O O O Si O O Hf O Hf O O O O O O Hf O O O Hf Hf O Hf O O Hf Hf Hf O O Hf O Hf O O Hf Hf Hf O Hf O O O Hf O O Hf Hf Hf O O O O O O Hf O O Hf O O O O O O O O O O Hf O O Hf Hf O O O O O O O Yb Ga O O O Ga O Yb O Yb Ga O O Yb O O Ga", "tags": "00001001110001000001110011011001110110111000011011000011100110111100100022121212221221212222211121112112212222112212212112211122222111111211111111111111111111111111", "positions_angstrom": [[8.664, 9.329, 6.39], [10.185, 8.838, 6.329], [7.684, 6.596, 6.243], [7.259, 2.282, 8.668], [8.912, 8.363, 11.368], [2.057, 10.131, 6.311], [5.978, 1.662, 7.875], [2.739, 5.6, 11.428], [4.572, 7.42, 12.102], [2.782, 2.356, 9.236], [9.453, 3.037, 5.396], [3.985, 9.291, 7.786], [4.941, 5.082, 6.416], [10.212, 0.009, 9.445], [10.035, 4.465, 7.645], [1.264, 8.725, 8.374], [8.048, 9.364, 7.91], [1.68, 3.224, 8.442], [7.469, 8.053, 8.709], [3.499, 9.753, 12.814], [3.595, 7.303, 9.646], [1.876, 9.716, 12.587], [6.226, 5.941, 5.9], [8.746, 0.332, 5.779], [5.252, 4.358, 9.34], [4.022, 6.422, 10.948], [8.416, 2.32, 7.553], [9.191, 0.692, 10.525], [4.113, 3.215, 9.534], [5.539, 1.998, 6.329], [4.389, 0.881, 6.059], [1.037, 8.721, 13.462], [10.27, 8.037, 10.498], [7.875, 1.379, 9.88], [3.386, 0.126, 7.1], [2.197, 1.769, 10.615], [0.566, 4.937, 10.167], [2.026, 5.938, 6.263], [8.846, 10.002, 11.572], [4.778, 9.074, 12.011], [6.733, 3.691, 9.27], [6.88, 1.986, 5.406], [7.811, 8.13, 5.641], [4.512, 8.522, 9.087], [0.859, 4.606, 8.559], [10.07, 1.838, 11.293], [1.106, 1.978, 11.761], [1.22, 8.806, 6.753], [1.265, 5.021, 11.656], [5.198, 5.367, 10.596], [9.922, 4.499, 6.016], [8.8, 5.603, 5.62], [1.813, 5.718, 7.864], [5.887, 7.891, 8.568], [9.515, 9.686, 16.11], [1.385, 3.485, 12.265], [6.13, 9.367, 12.783], [4.932, 5.23, 8.019], [3.539, 5.602, 5.797], [1.704, 9.618, 10.958], [1.396, 0.868, 12.982], [0.9, 5.006, 5.5], [4.752, 9.468, 10.414], [0.65, 9.205, 9.785], [7.749, 8.004, 10.284], [8.751, 7.564, 12.744], [4.967, 3.49, 6.105], [1.839, 7.519, 6.01], [3.303, 0.152, 17.95], [8.409, 1.913, 5.982], [7.998, 6.759, 7.857], [3.024, 1.074, 8.344], [6.181, 5.3, 22.078], [7.293, 3.55, 21.788], [4.595, 0.06, 19.49], [10.014, 0.048, 21.59], [0.644, 5.198, 19.9], [7.623, 1.801, 23.602], [8.367, 3.38, 16.989], [4.814, 1.797, 23.554], [10.013, 3.543, 21.586], [3.517, 0.047, 23.177], [0.65, 1.803, 19.93], [2.045, 0.046, 21.785], [7.294, 0.052, 21.788], [1.84, 8.889, 17.893], [0.929, 1.797, 22.067], [5.814, 5.302, 20.05], [0.931, 8.797, 22.07], [2.372, 8.798, 23.6], [2.372, 1.8, 23.593], [8.769, 3.547, 23.175], [0.931, 5.296, 22.068], [9.782, 3.521, 19.438], [8.717, 5.177, 19.163], [0.611, 8.84, 19.866], [6.182, 8.801, 22.076], [8.796, 5.697, 15.494], [9.806, 0.056, 19.445], [0.31, 8.707, 16.325], [4.765, 0.05, 21.594], [4.584, 6.964, 19.568], [4.531, 4.014, 16.097], [8.768, 0.05, 23.177], [7.625, 5.298, 23.604], [1.865, 5.194, 17.941], [10.066, 1.798, 23.546], [4.815, 5.299, 23.553], [2.043, 7.047, 21.786], [6.178, 1.8, 22.077], [5.971, 10.497, 17.887], [8.594, 8.716, 15.162], [3.517, 7.046, 23.178], [3.515, 3.547, 23.177], [2.018, 1.775, 18.212], [10.012, 7.046, 21.586], [4.815, 8.797, 23.55], [3.514, 5.792, 16.87], [2.372, 5.297, 23.599], [9.847, 0.556, 15.342], [5.91, 1.859, 19.721], [8.771, 7.048, 23.178], [7.625, 8.804, 23.604], [3.382, 1.854, 19.745], [4.563, 3.65, 19.507], [3.269, 3.979, 14.611], [4.764, 7.048, 21.593], [10.067, 5.296, 23.543], [4.764, 3.548, 21.595], [2.044, 3.549, 21.782], [10.067, 8.793, 23.546], [5.805, 7.202, 17.935], [8.579, 8.897, 19.803], [5.897, 8.841, 19.969], [3.315, 5.361, 19.478], [7.224, 8.776, 18.334], [0.614, 3.46, 17.851], [7.293, 7.051, 21.794], [6.907, 2.055, 17.783], [9.853, 7.018, 19.417], [3.264, 3.423, 17.719], [8.606, 1.79, 19.166], [0.888, 5.365, 15.924], [0.251, 3.115, 14.737], [8.512, 7.306, 17.858], [0.739, 5.666, 13.075], [1.008, 7.0, 18.162], [4.367, 10.469, 16.083], [1.554, 4.456, 14.404], [5.625, 8.642, 15.561], [5.915, 3.835, 17.94], [5.48, 2.031, 16.196], [9.75, 4.165, 15.943], [3.219, 8.519, 16.474], [10.284, 7.26, 14.571], [8.656, 10.099, 17.482], [6.966, 7.989, 14.071], [0.883, 1.372, 14.964], [2.363, 1.246, 15.96], [5.756, 5.63, 15.682], [7.438, 5.5, 17.266], [3.391, 8.591, 19.348], [0.734, 0.159, 18.006], [4.645, 7.222, 16.334]]}, "structure_after_r2SCAN": {"cell_angstrom": [10.5, 10.5, 29.0], "elements": "Si O Si Si Si O O O O Si O O Si O O O O O Si O O Si O O Si Si O Si O Si O O O O Si O O Si O Si O O O Si Si O Si Si Si O Si O O O Si O O O O O O O O Si O O O O O Si O O Hf O Hf O O O O O O Hf O O O Hf Hf O Hf O O Hf Hf Hf O O Hf O Hf O O Hf Hf Hf O Hf O O O Hf O O Hf Hf Hf O O O O O O Hf O O Hf O O O O O O O O O O Hf O O Hf Hf O O O O O O O Yb Ga O O O Ga O Yb O Yb Ga O O Yb O O Ga", "tags": "00001001110001000001110011011001110110111000011011000011100110111100100022121212221221212222211121112112212222112212212112211122222111111211111111111111111111111111", "positions_angstrom": [[8.664, 9.329, 6.39], [10.185, 8.838, 6.329], [7.684, 6.596, 6.243], [7.259, 2.282, 8.668], [8.903, 8.401, 11.362], [2.057, 10.131, 6.311], [5.978, 1.662, 7.875], [2.682, 5.538, 11.264], [4.345, 7.454, 12.086], [2.813, 2.375, 9.214], [9.453, 3.037, 5.396], [3.985, 9.291, 7.786], [4.941, 5.082, 6.416], [10.188, 0.011, 9.41], [10.035, 4.465, 7.645], [1.264, 8.725, 8.374], [8.048, 9.364, 7.91], [1.68, 3.224, 8.442], [7.469, 8.053, 8.709], [3.512, 9.879, 12.787], [3.575, 7.301, 9.588], [1.888, 9.84, 12.518], [6.226, 5.941, 5.9], [8.746, 0.332, 5.779], [5.27, 4.378, 9.344], [3.953, 6.422, 10.901], [8.416, 2.32, 7.553], [9.177, 0.706, 10.493], [4.149, 3.216, 9.502], [5.539, 1.998, 6.329], [4.389, 0.881, 6.059], [1.032, 8.839, 13.365], [10.286, 8.075, 10.524], [7.841, 1.365, 9.872], [3.386, 0.126, 7.1], [2.233, 1.848, 10.612], [0.45, 4.978, 10.099], [2.026, 5.938, 6.263], [8.852, 10.036, 11.564], [4.726, 9.075, 11.98], [6.749, 3.704, 9.262], [6.88, 1.986, 5.406], [7.811, 8.13, 5.641], [4.512, 8.522, 9.087], [0.859, 4.606, 8.559], [10.056, 1.894, 11.184], [1.076, 2.07, 11.673], [1.22, 8.806, 6.753], [1.175, 5.096, 11.55], [5.182, 5.4, 10.597], [9.922, 4.499, 6.016], [8.8, 5.603, 5.62], [1.813, 5.718, 7.864], [5.887, 7.891, 8.568], [9.346, 9.987, 15.783], [1.27, 3.576, 12.199], [6.132, 9.225, 12.672], [4.932, 5.23, 8.019], [3.539, 5.602, 5.797], [1.732, 9.699, 10.894], [1.37, 0.971, 12.886], [0.9, 5.006, 5.5], [4.711, 9.48, 10.393], [0.648, 9.23, 9.771], [7.762, 8.018, 10.273], [8.714, 7.592, 12.724], [4.967, 3.49, 6.105], [1.839, 7.519, 6.01], [3.145, 0.528, 17.606], [8.409, 1.913, 5.982], [7.998, 6.759, 7.857], [3.024, 1.074, 8.344], [6.005, 5.701, 21.674], [7.117, 3.951, 21.383], [4.428, 0.417, 19.125], [9.838, 0.449, 21.186], [0.489, 5.574, 19.496], [7.447, 2.202, 23.197], [8.239, 3.712, 16.874], [4.638, 2.198, 23.149], [9.837, 3.944, 21.182], [3.341, 0.448, 22.772], [0.486, 2.233, 19.531], [1.869, 0.448, 21.38], [7.118, 0.453, 21.384], [1.699, 9.309, 17.541], [0.753, 2.198, 21.663], [5.649, 5.701, 19.654], [0.755, 9.198, 21.665], [2.196, 9.199, 23.195], [2.196, 2.201, 23.188], [8.593, 3.948, 22.77], [0.755, 5.697, 21.664], [9.573, 3.872, 19.061], [8.568, 5.582, 18.891], [0.456, 9.248, 19.476], [6.006, 9.202, 21.672], [8.69, 5.948, 15.35], [9.635, 0.446, 19.073], [0.185, 9.086, 16.059], [4.589, 0.451, 21.189], [4.412, 7.324, 19.183], [4.464, 4.44, 15.8], [8.592, 0.451, 22.772], [7.449, 5.7, 23.2], [1.722, 5.592, 17.631], [9.89, 2.199, 23.142], [4.639, 5.7, 23.148], [1.867, 7.448, 21.382], [6.002, 2.202, 21.673], [5.815, 10.899, 17.55], [8.479, 8.894, 14.961], [3.341, 7.448, 22.774], [3.339, 3.948, 22.772], [1.884, 2.165, 17.825], [9.836, 7.447, 21.182], [4.639, 9.198, 23.145], [3.476, 6.201, 16.644], [2.196, 5.698, 23.194], [9.65, 0.807, 14.925], [5.739, 2.262, 19.37], [8.595, 7.449, 22.773], [7.449, 9.205, 23.199], [3.23, 2.248, 19.351], [4.375, 4.043, 19.14], [3.216, 4.351, 14.34], [4.588, 7.449, 21.189], [9.891, 5.697, 23.138], [4.588, 3.949, 21.19], [1.868, 3.95, 21.377], [9.891, 9.194, 23.141], [5.701, 7.563, 17.621], [8.419, 9.305, 19.433], [5.74, 9.238, 19.583], [3.144, 5.73, 19.173], [7.066, 9.164, 17.968], [0.412, 3.873, 17.463], [7.117, 7.452, 21.389], [6.721, 2.42, 17.511], [9.72, 7.416, 19.051], [3.09, 3.839, 17.35], [8.419, 2.124, 18.898], [0.85, 5.767, 15.654], [0.137, 3.404, 14.599], [8.373, 7.685, 17.544], [0.652, 5.85, 12.887], [0.914, 7.404, 17.836], [4.266, 10.86, 15.762], [1.465, 4.698, 14.228], [5.607, 9.052, 15.409], [5.753, 4.235, 17.607], [5.338, 2.443, 15.896], [9.663, 4.435, 15.813], [3.082, 8.943, 16.125], [10.229, 7.47, 14.431], [8.501, 10.479, 17.133], [6.889, 7.901, 14.076], [0.714, 1.628, 14.738], [2.237, 1.636, 15.671], [5.7, 6.092, 15.306], [7.303, 5.861, 17.084], [3.256, 8.982, 18.986], [0.582, 0.573, 17.643], [4.496, 7.658, 16.033]]}, "run_times": ["melt and quench of 2 cells with the learned potential PET-MAD, 64 runs (164 atoms): 2,583 to 5,877 s each on 4 vCPUs (AMD EPYC, Intel Xeon).", "r²SCAN relaxation in VASP, 128 runs (164 atoms): 961 to 6,635 s each on 16 vCPUs (AMD EPYC, Intel Xeon).", "HSE06 single point in VASP, 4 runs (164 atoms): 1,147 to 1,885 s each on 16 vCPUs (AMD EPYC, Intel Xeon)."]}